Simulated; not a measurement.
{"formula": "Li4TeO5", "space_group": "P-1", "property": "relaxed structure and formation energy", "method": {"name": "r²SCAN", "program": "dft", "known_error": "On oxides and halides in our tests, it missed measured formation enthalpies by 0.07 eV per atom and volumes by 1% on average. Its competing phases and elements may have used any of our builds. Put on one zero, their energies agreed within 0.13 meV per atom in nine of ten, but about one magnetic run in fifty ended in another state."}, "notes": ["The values with spin–orbit coupling rest on a further run, with no atom moved. All the others leave it out.", "The hull is built from a list of measured and predicted phases of these elements, in the same method. Most of those were relaxed by a learned potential and then loosely by DFT, which in a few left the potential's cell as it was.", "A label such as Li1 counts that element's sites, in the structure's order.", "The formation energy is relative to bcc Li, trigonal Te and O₂ molecules.", "The gap in r²SCAN is typically 20 to 30% too narrow, by our tests."], "caution": "Some of these results are doubtful; see the notes after them.", "values": {"formation_energy_eV_per_atom": -1.907, "energy_above_hull_meV_per_atom": 0, "cohesive_energy_eV_per_atom": 4.19, "band_gap_eV": 3.75, "gap_is_direct": false, "least_direct_gap_eV": 3.92, "density_g_per_cm3": 4.29, "volume_Å3_per_atom": 9.11, "magnetic_order": "none", "formation_energy_with_spin_orbit_eV_per_atom": -1.9, "band_gap_with_spin_orbit_eV": 3.76, "least_direct_gap_with_spin_orbit_eV": 3.93, "dimensions_of_bonding": 3, "is_polar": false, "nearest_neighbours_Å": {"Te–O": 1.88, "Li–O": 2.02}, "neighbours": {"Li1 and Li4": "6 O at 2.04 to 2.31 Å [LiO₆ octahedron, uneven bonds, angles 80 to 99°]", "Li2": "6 O (4 at 2.05 and 2 at 2.34 Å) [LiO₆ octahedron, uneven bonds, angles 83 to 97°]", "Li3 and Li5": "6 O at 2.02 to 2.42 Å [LiO₆ octahedron, uneven bonds, angles 77 to 101°]", "Te": "6 O at 1.88 to 2.04 Å [TeO₆ octahedron, angles 78 to 98°]", "O1, O2, O3 and O5": "1 Te at 1.88 to 1.91 Å and 5 Li at 2.02 to 2.34 Å", "O4": "2 Te at 2.03 and 2.04 Å and 4 Li at 2.04 to 2.42 Å"}, "shortest_distances_of_other_pairs_Å": {"Li–Li": 2.74}, "lowest_mixture_of_other_formulas": [{"formula": "Li6TeO6", "space_group": "R-3", "share_of_atoms": 0.65, "formation_energy_eV_per_atom": -1.961, "structure_is_from": "the Materials Project"}, {"formula": "Li2TeO4", "space_group": "P4_122", "share_of_atoms": 0.35, "formation_energy_eV_per_atom": -1.68, "structure_is_from": "the Materials Project"}], "energy_above_that_mixture_meV_per_atom": -45}, "measured": ["Measured at an unlisted temperature: a = 5.098 Å, b = 5.175 Å, c = 7.749 Å, α = 107.75°, β = 101.86° and γ = 102.02° (Untenecker and Hoppe, Journal of the Less-Common Metals 132, 79, 1987; COD 1530934). The relaxed volume is 0.1% smaller. In the measured cell, the relaxed fractional coordinates put every atom within 0.04 Å of its measured place.", "Measured: volume 9.12 Å³/atom (diffraction)."], "structure": {"cell": {"a": 5.1, "b": 5.162, "c": 7.749, "alpha": 107.7, "beta": 101.99, "gamma": 101.72}, "sites": [["Li", "1a", 0, 0, 0], ["Li", "1f", 0.5, 0, 0.5], ["Li", "2i", 0.0739, 0.196, 0.6813], ["Li", "2i", 0.2043, 0.3861, 0.3961], ["Li", "2i", 0.271, 0.6058, 0.1127], ["Te", "2i", 0.3911, 0.7893, 0.788], ["O", "2i", 0.0755, 0.6101, 0.847], ["O", "2i", 0.1636, 0.817, 0.5725], ["O", "2i", 0.2812, 0.0097, 0.2494], ["O", "2i", 0.3677, 0.1688, 0.9561], ["O", "2i", 0.449, 0.4384, 0.6694]], "relaxed_in": "r²SCAN", "before_relaxation": {"source": "a measured one from the Crystallography Open Database", "space_group": "P-1", "cell": {"a": 5.098, "b": 5.175, "c": 7.749, "alpha": 107.75, "beta": 101.86, "gamma": 102.02}, "sites": [["Li", "1a", 0, 0, 0], ["Li", "1f", 0.5, 0, 0.5], ["Li", "2i", 0.0753, 0.1964, 0.682], ["Li", "2i", 0.2115, 0.389, 0.3999], ["Li", "2i", 0.2744, 0.6018, 0.1125], ["Te", "2i", 0.3916, 0.791, 0.7888], ["O", "2i", 0.0772, 0.6108, 0.8484], ["O", "2i", 0.1655, 0.8181, 0.5749], ["O", "2i", 0.2836, 0.0102, 0.2484], ["O", "2i", 0.3677, 0.1673, 0.9564], ["O", "2i", 0.4505, 0.4439, 0.6723]]}}, "notes_on_the_results": {"notes": ["A learned potential took the relaxation's first steps, and DFT finished it. Its relaxation looked for no distortion of lower symmetry, except any that an order of spins or orbitals brings. A separate calculation of its harmonic phonons, in the same method, gave an imaginary mode. That may mean that the crystal would distort at 0 K. These values are for the structure as given.", "Through its 6 O, each Li shares edges with 8 to 10 Li and 2 to 4 Te, and corners with 3 to 6 Li (Li–O–Li 163 to 172°) and 0 to 3 Te. Through its 6 O, Te shares edges with 11 Li and 1 Te, and corners with 6 Li.", "Another structure of this formula, one built by analogy with a form of Li₄SeO₅, in space group C2/c, lies 34 meV per atom above the crystal.", "The relaxed crystal is itself among the listed phases, one from the Materials Project, and the Materials Project or the COD lists a sample in its space group.", "No moments survive from a start with parallel spins.", "The band gap is indirect, from a point near k = (0.3, 0.21, −0.08) to Γ. The least direct gap lies at Γ. Here k is in the reciprocal axes of the conventional cell."]}, "run_times": {"relaxation_and_ground_state": ["r²SCAN single point, 2 runs (20 atoms): 8 s (60 k-points, spin-polarised) and 9 s (216 k-points) on 16 vCPUs (AMD EPYC).", "r²SCAN single point (20 atoms, 40 k-points): 8 s on 4 vCPUs (AMD EPYC).", "r²SCAN relaxation (20 atoms, 60 k-points, 5 steps): 11 s on 16 vCPUs (AMD EPYC).", "r²SCAN single point with band energies, 2 runs (20 atoms, 60 k-points): 5 s (bands at 22 k-points) and 10 s (bands at 195 k-points) on 16 vCPUs (AMD EPYC).", "r²SCAN single point with band energies (20 atoms, 60 k-points, bands at 15 k-points): 10 s on 4 vCPUs (AMD EPYC).", "r²SCAN+SOC single point with band energies (20 atoms, 40 k-points, bands at 15 k-points): 10 s on 16 vCPUs (AMD EPYC).", "Together these used 15 vCPU-minutes."]}}